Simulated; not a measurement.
{"formula": "Ca3SeO6", "space_group": "R-3", "property": "refractive index and optical absorption", "method": {"name": "r²SCAN by independent particles, moved to HSE06's gap, without excitons, local fields, phonons or spin–orbit coupling", "program": "dft", "known_error": "In our tests on 54 crystals with direct gaps over 1.2 eV, it missed the refractive index measured below the gap by 3% on average, while Abbe numbers were about a quarter too high, and absorption near the edge was often only half the measured."}, "notes": ["The remaining notes are on the crystal's structure and ground state.", "The gap in r²SCAN is typically 20 to 30% too narrow, by our tests."], "values": {"refractive_index_at_long_wavelengths": 1.8, "electronic_permittivity": 3.24, "refractive_index_at_589_nm": 1.83, "refractive_index_at_589_nm_by_polarisation": {"across c": 1.83, "along c": 1.81}, "birefringence_at_long_wavelengths": 0.016, "birefringence_at_589_nm": 0.017, "abbe_number": 44, "onset_of_direct_absorption_at_1_per_μm_eV": 4.83, "onset_above_band_gap_eV": 0.6, "onset_of_direct_absorption_at_10_per_μm_eV": 5.47, "direct_absorption_at_589_nm_per_μm": 0, "efficiency_of_an_ideal_solar_cell_0.5_μm_thick_by_direct_absorption_percent": 0.0}, "structure": {"cell": {"a": 9.181, "c": 10.778}, "sites": [["Ca", "18f", 0.0391, 0.2689, 0.2072], ["Se", "3a", 0, 0, 0], ["Se", "3b", 0, 0, 0.5], ["O", "18f", 0.026, 0.1716, 0.9016], ["O", "18f", 0.0264, 0.1768, 0.4063]], "relaxed_in": "r²SCAN", "starting_structure": "a calculated one from the Alexandria database"}, "ground_state": {"method": "r²SCAN", "program": "dft", "energy_above_hull_meV_per_atom": 28, "magnetic_order": "none"}, "notes_on_the_results": {"notes": ["Every transition is moved up by 1.26 eV, which makes the least direct gap 4.50 eV, as in HSE06. The band gap in HSE06 is 4.23 eV, and without phonons nothing is absorbed between the two.", "The transition across r²SCAN's least direct gap, at Γ, is forbidden or nearly so: its Kane energy 2|p|²/m is under 0.01 eV. The first transition at that point whose mean Kane energy is 1 eV or more lies 0.41 eV higher.", "Direct absorption that is under 1 per μm, but can still matter in a thick piece, begins at the least direct gap of 4.50 eV.", "The polarisations' onsets lie close together: their spread, from where one reaches 1 per μm to where all do, is 0.06 eV.", "Up to 12 eV, the mean ε₂, smoothed, has peaks of 1.7 at 5.9 eV and 7.7 at 10.7 eV.", "The onsets share the error of HSE06's gap. In our tests on crystals other than halides to which it gave 4 to 6 eV, HSE06 missed 14 measured band gaps by 0.4 eV on average, nearly always too narrow, and 28 edges of absorption by as much, either way.", "The remaining notes are on the crystal's structure and ground state.", "Another structure of this formula, one built by analogy with a form of Ca₃TeO₆, in space group P2_1/c, lies 18 meV per atom below the crystal."]}, "run_times": {"this_property": ["HSE06 single point with band energies (20 atoms, 54 k-points, bands at 2 k-points): 40 s on 16 vCPUs (AMD EPYC).", "r²SCAN single point with independent-particle optics, 2 runs (20 atoms, 81 k-points): 27 s (1 k-point for the optics, 61 empty bands) and 4.1 min (88 empty bands) on 4 vCPUs (AMD EPYC).", "Together these used 29 vCPU-minutes."]}}